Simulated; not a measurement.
{"step": "CH3C(CH2)NH2* → CH3C(CH)NH2* + H*", "face": "CoSi₂(111)", "about": "Part of a network of reactions for the thermal atomic layer deposition of CoSi2 on itself. The slab was cut from the crystal at rev-vdW-DF2's lattice (a = 5.349 Å), and is 10.7 Å thick, with its lowest 50% of atoms held and Si outermost. In rev-vdW-DF2 it had the lowest surface energy of 18 endings of 9 low-index faces that aren't polar, each in its smallest cell, at chemical potentials midway between those of the film's equilibria with its two neighbouring solids. In rev-vdW-DF2's tests of this slab with Cl, CO and an adatom, a finer k-mesh than the energies' moved an energy of adsorption by up to 0.02 eV (1.6%), a wider cell (where the site was the same) by 0.01 eV (1.2%), and more held layers by 0.09 eV (7.5%), where the percentages are of those energies' mean size.", "method": "Plane-wave PAW DFT in our DFT code. rev-vdW-DF2 made the structures and vibrations, from starts that learned potentials proposed, and r²SCAN+rVV10, optB88-vdW and RPBE are single points on those structures. optB88-vdW is close kin to rev-vdW-DF2, so their agreement shows little, and RPBE has no dispersion, so it binds large fragments too weakly. A star marks what is adsorbed. Each fragment is alone in its cell on a clean face, where a film that grows is crowded and rough. Energies are electronic, with no zero-point energy unless they say so. The slab is Co36Si72, with its lowest 54 atoms held, in a cell of 1.12 nm² by 30 Å, with a dipole correction. Its k-mesh is 2×2 shifted for structures and 3×3 shifted for energies, which are extrapolated from a Gaussian smearing of 0.2 eV. Each energy had a search for lower electronic states. rev-vdW-DF2's also tested for a magnet, and the other methods have spin only where it found one. Wavenumbers are with the slab held still, so by the reduced mass the stretch of a bond to one of its atoms is too low, by up to about half where that atom is much the lighter. Reactants and products are each at their lowest found, and apart, from runs that aren't among those timed here. Free molecules and solids were relaxed in rev-vdW-DF2 too, in cells and meshes of their own, and each method has one cutoff for them and the slab. Atoms count as bonded within 1.22 times the sum of their covalent radii plus 0.1 Å, and hollows of different stacking aren't told apart.", "search": "The learned potential PET-MAD began 18 scans and 40 guesses with the bonds half made, and refined the lowest, which it also tried at 24 other places. Another learned potential climbed from 32 copies of the lowest tops. DFT tried 3 of the lowest paths, and a lower one may exist. Moves between sites and conformers are taken to be faster than the step. One calculator jumped between all these structures, which is the likely cause of any warning on its trajectory's energy.", "known_errors": ["Against 15 barriers of small molecules on Ru, Rh, Ir and NiAl, derived from measurements (three are those of functionals that match molecular beams, one of them RPBE), the mean absolute error was 0.41 eV (46% of the mean size) in rev-vdW-DF2, 0.50 (55%) in r²SCAN+rVV10, 0.35 (39%) in optB88-vdW and 0.16 (18%) in RPBE. On average rev-vdW-DF2 put the 7 from the gas 0.56 eV (77%) too low, the 5 splittings on the surface 0.29 eV (31%) too low and the 3 recombinations 0.28 eV (22%) too high. In rev-vdW-DF2, 29 differences between them of over 0.2 eV (0.87 on average) were 58% off, and 86% had the right sign. So rev-vdW-DF2 missed our pass mark (0.2 eV and 25%, with differences under 50% off and 85% right in sign). RPBE met it. Trends between faces are barely tested. No measured case had a halogen, a precursor or a large ligand, or was on Mo or a silicide.", "A random 162 steps were searched again on PET-MAD alone, about three times as hard and from another seed. In rev-vdW-DF2 its top was over 0.1 eV lower (about 14% of a typical barrier) in 24, and that much higher in 11. Only 10 of the lower ones were converged saddles that lead to the products, and those were at most 0.5 eV lower.", "As a test of the program alone, VASP made r²SCAN+rVV10 single points on the same structures for 1099 steps of smaller fragments without spin. Its barriers differed from our DFT code's by a mean 0.004 eV (0.6% of their mean size), and by at most 0.03."], "outcome": "The top is a saddle that was converged on DFT's forces, with a negative curvature along its mode. DFT relaxations from its two sides gave the structures before and after it. Those could stop at 0.05 eV/Å, so either may be a shelf and no true minimum.", "top_above_the_reactants_eV": {"rev-vdW-DF2": 0.63, "r²SCAN+rVV10": 0.58, "optB88-vdW": 0.75, "RPBE": 0.69, "range": "0.17 eV, 26% of their mean size (0.17 eV without RPBE)"}, "top_above_the_free_molecule_eV": {"rev-vdW-DF2": -0.53, "r²SCAN+rVV10": -0.83, "optB88-vdW": -0.41, "RPBE": 0.32, "range": "1.15 eV, 220% of their mean size (0.42 eV without RPBE)", "signs": "differ, but only by RPBE's"}, "reaction_energy_eV": {"rev-vdW-DF2": -0.09, "r²SCAN+rVV10": -0.23, "optB88-vdW": -0.02, "RPBE": 0.04, "range": "0.27 eV, of values near zero (0.21 eV without RPBE)", "signs": "differ, but only by RPBE's"}, "rates": {"about": "By transition-state theory, at kT/h over the highest in free energy of the top and the two sides, with no tunnelling, diffusion or count of equivalent paths. Where two fragments meet, a constant is per site, and is to be multiplied by both coverages. The adsorbate's atoms vibrate harmonically on a rigid slab, with imaginary modes and those under 50 cm⁻¹ raised to that, which understates the entropy of what is loosely bound.", "°C": [200, 300, 400], "forward": {"rev-vdW-DF2_zero_point_change_to_the_top_eV": -0.16, "rev-vdW-DF2_prefactor_over_the_top_at_300_°C_per_s": "5.9e+12", "log10_rate_constant_per_s": {"rev-vdW-DF2": [7.7, 8.6, 9.3], "r²SCAN+rVV10": [8.3, 9.1, 9.7], "optB88-vdW": [6.4, 7.6, 8.4], "RPBE": [7.1, 8.1, 8.9], "range": [1.9, 1.5, 1.3], "range_without_RPBE": [1.9, 1.5, 1.3]}}, "backward": {"rev-vdW-DF2_zero_point_change_to_the_top_eV": -0.04, "rev-vdW-DF2_prefactor_over_the_top_at_300_°C_per_s": "8.8e+12", "log10_rate_constant_per_s": {"rev-vdW-DF2": [5.6, 6.9, 7.9], "r²SCAN+rVV10": [4.7, 6.2, 7.3], "optB88-vdW": [5.1, 6.5, 7.5], "RPBE": [6.4, 7.6, 8.4], "range": [1.7, 1.4, 1.1], "range_without_RPBE": [0.9, 0.7, 0.6]}}, "from_the_gas": {"about": "Of an ideal gas that is trapped at every collision, and then either leaves or takes this step, on 15 sites a nm².", "collisions_per_site_and_s_at_10_Pa": [11000.0, 9700.0, 9000.0], "log10_chance_per_collision": {"rev-vdW-DF2": [0.0, 0.0, -0.1], "r²SCAN+rVV10": [0.0, 0.0, 0.0], "optB88-vdW": [-0.1, -0.3, -0.6], "RPBE": [-7.0, -6.4, -6.0], "range": [7.0, 6.4, 6.0], "range_without_RPBE": [0.1, 0.3, 0.6]}}}, "in_rev-vdW-DF2": {"apart": {"CH3C(CH2)NH2*": "C to 1 Si", "CH3C(CH)NH2*": "C to 1 Co and 1 Si", "H*": "H to 1 Co and 1 Si"}, "along_the_path": {"before": {"eV_against_the_top_on_the_structures_mesh": -0.66, "parting_C1–H2_Å": 1.1, "bonded": "C to 1 Si"}, "top": {"eV_against_the_top_on_the_structures_mesh": 0.0, "parting_C1–H2_Å": 1.57, "bonded": "C to 1 Co and 1 Si; H to 1 Co"}, "after": {"eV_against_the_top_on_the_structures_mesh": -0.2, "parting_C1–H2_Å": 2.22, "bonded": "C to 1 Co and 1 Si; H to 1 Co and 1 Si"}}, "at_the_top": {"bonds_to_the_slab_Å": {"C1–Si(s)": [1.95], "C1–Co(s)": [2.1], "H2–Co(s)": [1.54]}, "own_bonds_Å": {"C1–C4": 1.42, "C4–C5": 1.5, "C4–N9": 1.33}, "bader_charge_e": -0.32, "bader_charges_e": {"C1": -0.66, "C4": 0.56, "C5": 0.03, "N9": -1.16}, "work_function_eV": {"clean": 5.15, "with_it": 3.67}, "d_band_centre_of_the_bonded_atoms_when_clean_eV": -1.26, "largest_move_of_a_slab_atom_Å": 0.33, "wavenumbers_cm-1": "750i 60 70 85 126 189 203 282 374 483 488 562 619 661 882 951 994 1012 1048 1198 1354 1390 1409 1428 1492 1605 1796 2947 2971 3007 3033 3177 3530", "structure_Å": "C1 0.00 0.00 1.46; H2 1.31 0.77 1.08; H3 -0.61 0.87 1.75; C4 0.28 -0.82 2.58; C5 -0.44 -0.57 3.86; H6 -0.34 -1.41 4.56; H7 -1.51 -0.39 3.67; H8 -0.04 0.33 4.34; N9 1.15 -1.83 2.54; H10 1.24 -2.46 3.33; H11 1.69 -2.07 1.70; Co(s) 1.02 0.30 -0.35; Si(s) -0.99 -0.85 0.02"}}, "notes": ["No barrier was sought between the gas and its adsorbed state."], "run_times": ["a search for a fragment's poses with the learned potential PET-MAD (119 atoms): 1,142 s on 16 vCPUs (AMD EPYC).", "a search for a step's saddles with the learned potential PET-MAD (119 atoms): 2,402 s on 16 vCPUs (AMD EPYC).", "rev-vdW-DF2 search for a saddle and its ends in our DFT code, with the learned potential PET-MAD choosing the steps, 2 runs (119 atoms): 761 to 1,901 s each on 16 vCPUs (AMD EPYC).", "rev-vdW-DF2 relaxation of a slab in our DFT code (108 atoms): 32 s on 16 vCPUs (AMD EPYC).", "rev-vdW-DF2 single point on a slab in our DFT code, with a search for lower electronic states, 3 runs (108 to 119 atoms): 27 to 434 s each on 16 vCPUs (AMD EPYC).", "r²SCAN+rVV10 single point on a slab in our DFT code, with a search for lower electronic states, 2 runs (108 to 119 atoms): 159 to 275 s each on 16 vCPUs (AMD EPYC, Intel Xeon).", "optB88-vdW single point on a slab in our DFT code, with a search for lower electronic states, 2 runs (108 to 119 atoms): 43 to 110 s each on 16 vCPUs (AMD EPYC).", "RPBE single point on a slab in our DFT code, with a search for lower electronic states, 2 runs (108 to 119 atoms): 38 to 68 s each on 16 vCPUs (AMD EPYC).", "searches for saddles and their ends with a learned potential, and not DFT (119 atoms): 26 s on one shared H100.", "rev-vdW-DF2 force constants of an adsorbate by finite differences in our DFT code, 2 runs (119 atoms): 451 to 538 s each on 16 vCPUs (AMD EPYC)."]}